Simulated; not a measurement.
{"formula": "PdAg4Zn5", "space_group": "P4/mmm", "property": "relaxed structure and formation energy", "method": {"name": "r²SCAN", "program": "dft", "known_error": "On alloys and other crystals with few anions or none in our tests, it missed measured formation enthalpies by 0.05 eV per atom and volumes by 1.5% on average. Its competing phases and elements may have used any of our builds. Put on one zero, their energies agreed within 0.13 meV per atom in nine of ten, but about one magnetic run in fifty ended in another state."}, "notes": ["The hull is built from a list of measured and predicted phases of these elements, in the same method. Most of those were relaxed by a learned potential and then loosely by DFT, which in a few left the potential's cell as it was.", "In our tests the cohesive energies of 22 transition metals missed by 0.4 eV per atom on average, and a compound carries its elements' errors in proportion.", "The states at the Fermi level are averaged over about 0.1 eV.", "A label such as Ag1 counts that element's sites, in the structure's order.", "The formation energy is relative to fcc Pd (ferromagnetic in r²SCAN, unlike the real metal; the moments lower that metal by about 10 meV per Pd atom), fcc Ag and hcp Zn.", "Our list of phases has no other structure of this formula, so none was compared."], "structure": {"cell": {"a": 3.122, "c": 15.584}, "sites": [["Pd", "1a", 0, 0, 0], ["Ag", "2g", 0, 0, 0.1946], ["Ag", "2g", 0, 0, 0.3984], ["Zn", "1d", 0.5, 0.5, 0.5], ["Zn", "2h", 0.5, 0.5, 0.0911], ["Zn", "2h", 0.5, 0.5, 0.2964]], "relaxed_in": "r²SCAN", "before_relaxation": {"source": "a calculated one from the Alexandria database", "space_group": "P4/mmm", "cell": {"a": 3.166, "c": 15.759}, "sites": [["Pd", "1a", 0, 0, 0], ["Ag", "2g", 0, 0, 0.1952], ["Ag", "2g", 0, 0, 0.3989], ["Zn", "1d", 0.5, 0.5, 0.5], ["Zn", "2h", 0.5, 0.5, 0.0918], ["Zn", "2h", 0.5, 0.5, 0.2972]]}}, "values": {"formation_energy_eV_per_atom": -0.142, "energy_above_hull_meV_per_atom": 31, "cohesive_energy_eV_per_atom": 2.44, "band_gap_eV": 0.0, "states_at_fermi_level_per_eV_per_atom": 0.27, "unenhanced_sommerfeld_coefficient_mJ_per_K2_per_mol_of_atoms": 0.64, "density_g_per_cm3": 9.45, "volume_Å3_per_atom": 15.19, "magnetic_order": "none", "dimensions_of_bonding": 3, "is_polar": false, "nearest_neighbours_Å": {"Pd–Zn": 2.63, "Ag–Zn": 2.72}, "neighbours": {"Pd": "8 Zn at 2.63 Å and 2 Ag at 3.03 Å", "Ag1": "8 Zn (4 at 2.72 and 4 at 2.73 Å), 1 Pd at 3.03 Å and 5 Ag (4 at 3.12 and 1 at 3.18 Å)", "Ag2": "8 Zn at 2.72 Å and 6 Ag (4 at 3.12, 1 at 3.17 and 1 at 3.18 Å)", "Zn1": "8 Ag at 2.72 Å and 6 Zn (4 at 3.12 and 2 at 3.17 Å)", "Zn2": "4 Pd at 2.63 Å, 4 Ag at 2.73 Å and 6 Zn (1 at 2.84, 4 at 3.12 and 1 at 3.20 Å)", "Zn3": "8 Ag at 2.72 Å and 6 Zn (4 at 3.12, 1 at 3.17 and 1 at 3.20 Å)"}, "shortest_distances_of_other_pairs_Å": {"Pd–Pd": 3.12}, "lowest_mixture_of_other_formulas": [{"formula": "Ag2Zn", "space_group": "P-62m", "share_of_atoms": 0.6, "formation_energy_eV_per_atom": -0.038, "structure_is_from": "Alexandria"}, {"formula": "PdZn3", "space_group": "I4/mmm", "share_of_atoms": 0.4, "formation_energy_eV_per_atom": -0.376, "structure_is_from": "the Materials Project"}], "energy_above_that_mixture_meV_per_atom": 31}, "notes_on_the_results": {"notes": ["DFT reaches this structure both by itself and after a learned potential has taken the relaxation's first steps. No distortion of lower symmetry was looked for, except any that an order of spins or orbitals brings, so the crystal may be unstable against one.", "No lower state came from starting with parallel spins."]}, "run_times": {"relaxation_and_ground_state": ["The learned potential PET-MAD, first guess at the structure, which DFT may not use (10 atoms): 17 s on 4 vCPUs (AMD EPYC).", "r²SCAN single point, 6 runs (10 atoms): from 10 s (256 k-points, light settings) to 20 s (576 k-points) on 4 vCPUs (Intel Xeon), summing to 88 s.", "r²SCAN relaxation, 5 runs (10 atoms): from 5 s (288 k-points, 2 steps) to 15 s (288 k-points, 16 steps) on 16 vCPUs (AMD EPYC), summing to 48 s.", "r²SCAN relaxation (10 atoms, 98 k-points, 8 steps): 18 s on 4 vCPUs (Intel Xeon).", "r²SCAN single point with band energies (10 atoms, 324 k-points, bands at 162 k-points): 7 s on 16 vCPUs (AMD EPYC).", "Together these used 23 vCPU-minutes."]}}